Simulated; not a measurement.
{"material": "amorphous SiO₂/largely crystalline HfO₂ with an oxide layer of 50% Ce and 50% Li", "family": "dipole layers between amorphous silica and largely crystalline hafnia", "design": {"dopant": "Li", "codopant": "Ce", "share": 50}, "added_cations_1e14_per_cm2": {"Ce": 3.63, "Li": 3.63}, "method": "Learned potentials made this structure. NEP89 quenched the two films, and PET-MAD relaxed them, and then, with every mass set to 25 u, melted the middle of the stack at 5000 K, held it at 3200 K for 4.5 ps, cooled it to 1400 K in 9 ps and then to 100 K, and relaxed it. r²SCAN at 500 eV (PAW, Γ point, dipole correction) then relaxed it for up to 12 steps, towards 0.12 eV/Å. Atoms tagged 0 stayed where the potentials put them, and those tagged 2 moved as one body. The undoped stacks' and crystalline oxides' values were calculated beforehand in the DFT code, with the same PAW files. A threshold shift is the vacuum step of a blank, which is the same stack with a layer of HfO₂, less this stack's.", "check_against_measurements": "This method missed its check: for six elements, differences between mean shifts were 0.32 V off, where 0.25 was allowed and predicting no change gives 0.44. That supports a large change's direction, and not its size. The other quantities are unchecked. No measured shift was compared for Ce. No measured shift was compared for Li.", "limits": "There is no silicon channel, gate metal or fixed charge, and the layer was put at the interface by hand. The potentials have no explicit long-range electrostatics. PET-MAD's energies favour large dipoles more than r²SCAN's do, so it probably exaggerates differences between layers. The slab's free faces can set its gap. The melt's height is fixed by an assumed volume for each oxide, which the added thickness mostly repeats.", "note": "This is one small glass. Its step scatters from glass to glass by 0.6 to 1.2 V, depending on the layer, so only the mean of many is a prediction. A state's shares are as the DFT code divides it among the atoms, and another division would give other shares.", "zero_of_the_shifts": "The blank only adds HfO₂ to HfO₂, which should shift nothing, yet its vacuum step lies 0.26 ± 0.05 V from that of the stack with no layer, for an unknown cause. So the zero of these shifts is unsure by about that much, and those from the blank were mostly more negative than the measured ones.", "threshold_shift_of_all_cells_V": {"mean": -0.729, "standard_error": 0.064, "cells": 121, "mean_from_the_stack_with_no_layer": -0.467}, "r2SCAN": {"vacuum_step_hafnia_less_silica_eV": -0.607, "slab_gap_eV": 0.898, "highest_filled_state_shares": {"Si": 0.0, "O": 0.95, "Hf": 0.05, "Li": 0.0, "Ce": 0.0}, "lowest_empty_state_shares": {"Si": 0.0, "O": 0.03, "Hf": 0.0, "Li": 0.0, "Ce": 0.96}, "threshold_shift_V": -1.188, "largest_force_left_eV_per_angstrom": 0.155, "dopants": {"Ce": {"effective_coordination_number": 4.64, "oxygen_bond_angstrom": 2.232, "share_of_its_oxygens_on_Si": 0.42, "share_of_its_oxygens_on_Hf": 0.79}, "Li": {"effective_coordination_number": 3.5, "oxygen_bond_angstrom": 2.001, "share_of_its_oxygens_on_Si": 0.4, "share_of_its_oxygens_on_Hf": 0.73}}, "Si_O_Si_bridges": 42, "oxygens_on_one_Si": 13, "O_O_bonds": 0}, "structure_from_the_learned_potentials": {"cell_angstrom": [10.5, 10.5, 28.0], "elements": "Si O O Si O O Si O O O O O O O O O O O Si Si O Si O O O O Si Si O O Si O O Si Si O Si O Si Si O O O O Si Si O O O O O O O Si Si O O O Si Si Si O O Si O O O Si O O O Si O O O O Hf O O O O Hf O O O O Hf O O O O O O Hf O Hf O O Hf O O O O Hf Hf Hf Hf Hf O Hf Hf Hf Hf O Hf Hf Hf O Hf O O O O Hf O Hf O O O O O O O O O O Hf O O Hf O Hf O O Li Li Ce O Ce O Ce O O O O O Li Li Ce O O O", "tags": "001001101000110110010000100110111011001001111000011011011100100101110101111211211112112222121222212212221121211121221122111221112212122211222112111111111111111111", "positions_angstrom": [[9.808, 4.388, 5.902], [6.827, 3.411, 7.696], [6.258, 1.291, 14.739], [0.954, 9.727, 6.35], [6.502, 7.398, 5.354], [5.032, 6.689, 9.68], [3.025, 4.519, 9.123], [2.878, 5.903, 8.258], [8.534, 7.539, 9.708], [0.759, 0.532, 5.364], [5.803, 4.938, 5.906], [9.678, 7.114, 7.358], [5.745, 5.865, 12.108], [4.811, 0.388, 16.875], [9.866, 4.404, 7.517], [3.034, 8.29, 9.202], [0.878, 1.234, 10.361], [4.779, 7.23, 7.191], [6.358, 0.833, 6.338], [9.856, 1.676, 10.45], [8.28, 4.0, 5.508], [10.03, 7.358, 5.794], [0.396, 3.266, 5.41], [7.738, 0.859, 7.237], [6.211, 4.261, 10.131], [0.888, 8.255, 5.669], [6.811, 3.658, 6.1], [9.861, 7.078, 10.54], [2.472, 2.18, 11.963], [4.859, 0.7, 7.054], [10.469, 4.298, 9.005], [0.556, 8.115, 10.22], [8.26, 4.955, 12.707], [3.263, 0.778, 7.488], [5.798, 3.2, 8.927], [3.626, 4.802, 10.648], [3.914, 7.117, 8.534], [10.159, 9.804, 7.372], [5.791, 0.657, 10.756], [6.037, 6.415, 6.549], [4.265, 3.652, 8.515], [6.58, 7.219, 17.748], [6.006, 1.701, 9.503], [1.549, 3.882, 9.102], [5.159, 5.423, 10.676], [0.844, 1.93, 6.215], [7.196, 6.24, 7.708], [6.655, 10.052, 5.357], [10.175, 5.834, 5.228], [6.612, 1.138, 12.048], [10.243, 5.628, 9.908], [2.39, 1.992, 6.778], [2.379, 9.882, 11.158], [2.528, 1.028, 10.719], [7.415, 8.677, 5.751], [4.256, 0.893, 11.302], [9.596, 3.185, 9.783], [3.092, 1.003, 9.104], [9.21, 0.554, 7.884], [8.287, 7.394, 8.126], [9.674, 5.713, 13.173], [6.299, 2.237, 5.493], [8.869, 8.301, 5.107], [2.101, 8.404, 10.555], [10.222, 1.77, 7.414], [9.58, 7.032, 12.143], [5.826, 9.546, 10.717], [6.66, 5.044, 13.254], [7.6, 8.695, 7.393], [9.021, 0.63, 9.496], [2.43, 9.941, 7.018], [6.171, 0.223, 15.958], [1.864, 0.059, 16.709], [6.264, 3.492, 13.211], [6.208, 5.248, 19.268], [6.263, 8.964, 22.882], [6.222, 7.411, 15.804], [2.771, 5.552, 19.221], [2.765, 8.967, 22.884], [9.78, 5.191, 19.339], [1.602, 8.028, 18.191], [9.678, 4.055, 16.365], [6.436, 5.832, 14.604], [4.51, 6.561, 20.88], [9.747, 0.045, 19.226], [8.888, 2.981, 14.842], [4.508, 2.563, 22.456], [9.761, 6.525, 22.841], [1.012, 9.286, 21.071], [2.762, 3.712, 22.893], [7.541, 0.312, 16.818], [6.259, 1.27, 22.827], [4.43, 4.87, 17.142], [2.762, 10.401, 21.35], [1.004, 1.316, 20.871], [6.264, 10.402, 21.354], [4.508, 1.311, 20.87], [2.764, 5.036, 14.78], [9.763, 10.405, 21.357], [9.763, 8.969, 22.888], [0.871, 2.787, 15.87], [4.513, 9.284, 21.065], [8.012, 1.314, 20.874], [4.513, 7.817, 22.46], [9.864, 7.772, 15.889], [8.007, 6.082, 18.655], [1.009, 2.563, 22.461], [2.217, 6.515, 13.734], [6.256, 3.712, 22.883], [0.922, 6.233, 18.701], [7.832, 1.176, 18.656], [4.535, 1.318, 18.69], [8.014, 7.818, 22.461], [6.247, 0.043, 19.296], [6.26, 5.152, 21.36], [2.76, 5.153, 21.366], [4.578, 6.248, 18.479], [3.573, 2.483, 15.186], [1.012, 7.82, 22.466], [9.76, 1.273, 22.831], [2.66, 7.46, 11.763], [9.673, 5.853, 14.801], [3.095, 2.644, 18.163], [9.762, 5.155, 21.367], [8.015, 6.564, 20.879], [1.026, 9.864, 18.445], [8.0, 4.782, 17.185], [9.629, 7.025, 17.686], [8.012, 4.037, 21.074], [8.016, 9.286, 21.068], [0.655, 5.152, 12.82], [2.762, 6.524, 22.837], [4.238, 7.652, 16.957], [2.758, 1.27, 22.822], [1.011, 4.039, 21.079], [6.265, 6.522, 22.831], [7.889, 1.827, 13.501], [9.277, 2.368, 17.544], [4.507, 4.035, 21.068], [8.01, 2.566, 22.461], [9.759, 3.714, 22.893], [2.7, 3.802, 16.467], [8.037, 8.001, 15.373], [1.008, 6.566, 20.883], [8.192, 3.753, 11.06], [1.613, 2.5, 19.41], [4.473, 9.009, 12.458], [1.254, 7.786, 14.904], [10.069, 1.005, 15.849], [0.982, 4.964, 17.129], [3.255, 9.202, 15.868], [2.777, 0.065, 19.25], [10.139, 9.534, 16.772], [5.757, 9.291, 15.238], [9.201, 2.027, 11.883], [9.029, 0.369, 14.179], [6.203, 4.005, 17.547], [1.157, 3.35, 12.57], [4.305, 2.078, 13.419], [6.245, 2.405, 18.412], [3.937, 7.631, 14.098], [3.695, 10.349, 13.822]]}, "structure_after_r2SCAN": {"cell_angstrom": [10.5, 10.5, 28.0], "elements": "Si O O Si O O Si O O O O O O O O O O O Si Si O Si O O O O Si Si O O Si O O Si Si O Si O Si Si O O O O Si Si O O O O O O O Si Si O O O Si Si Si O O Si O O O Si O O O Si O O O O Hf O O O O Hf O O O O Hf O O O O O O Hf O Hf O O Hf O O O O Hf Hf Hf Hf Hf O Hf Hf Hf Hf O Hf Hf Hf O Hf O O O O Hf O Hf O O O O O O O O O O Hf O O Hf O Hf O O Li Li Ce O Ce O Ce O O O O O Li Li Ce O O O", "tags": "001001101000110110010000100110111011001001111000011011011100100101110101111211211112112222121222212212221121211121221122111221112212122211222112111111111111111111", "positions_angstrom": [[9.808, 4.388, 5.902], [6.827, 3.411, 7.696], [6.184, 1.217, 14.555], [0.954, 9.727, 6.35], [6.502, 7.398, 5.354], [5.023, 6.696, 9.683], [3.026, 4.517, 9.116], [2.878, 5.903, 8.258], [8.549, 7.555, 9.703], [0.759, 0.532, 5.364], [5.803, 4.938, 5.906], [9.678, 7.114, 7.358], [5.798, 5.819, 12.055], [4.805, 0.048, 16.56], [9.866, 4.404, 7.517], [3.022, 8.31, 9.125], [0.865, 1.214, 10.34], [4.779, 7.23, 7.191], [6.358, 0.833, 6.338], [9.853, 1.68, 10.391], [8.28, 4.0, 5.508], [10.03, 7.358, 5.794], [0.396, 3.266, 5.41], [7.738, 0.859, 7.237], [6.227, 4.276, 10.074], [0.888, 8.255, 5.669], [6.811, 3.658, 6.1], [9.912, 7.11, 10.487], [2.355, 2.074, 12.087], [4.859, 0.7, 7.054], [10.501, 4.314, 8.99], [0.581, 8.184, 10.2], [8.319, 4.89, 12.47], [3.263, 0.778, 7.488], [5.796, 3.203, 8.906], [3.639, 4.781, 10.648], [3.914, 7.117, 8.534], [10.159, 9.804, 7.372], [5.67, 0.608, 10.611], [6.037, 6.415, 6.549], [4.265, 3.652, 8.515], [6.642, 7.013, 17.344], [6.065, 1.717, 9.479], [1.568, 3.861, 9.067], [5.173, 5.408, 10.635], [0.844, 1.93, 6.215], [7.196, 6.24, 7.708], [6.655, 10.052, 5.357], [10.175, 5.834, 5.228], [6.506, 0.658, 11.987], [10.316, 5.679, 9.836], [2.39, 1.992, 6.778], [2.452, 9.891, 11.134], [2.5, 1.04, 10.726], [7.415, 8.677, 5.751], [4.222, 1.118, 11.182], [9.631, 3.198, 9.753], [3.055, 1.013, 9.083], [9.21, 0.554, 7.884], [8.287, 7.394, 8.126], [9.734, 5.606, 12.974], [6.299, 2.237, 5.493], [8.869, 8.301, 5.107], [2.142, 8.442, 10.498], [10.222, 1.77, 7.414], [9.647, 7.013, 12.089], [5.462, 9.526, 10.359], [6.75, 4.862, 13.06], [7.6, 8.695, 7.393], [9.021, 0.606, 9.475], [2.43, 9.941, 7.018], [6.154, 0.004, 15.621], [1.873, -0.022, 16.335], [6.348, 3.318, 12.844], [6.246, 5.027, 18.838], [6.305, 8.732, 22.44], [6.218, 7.219, 15.428], [2.814, 5.366, 18.782], [2.806, 8.734, 22.442], [9.855, 4.973, 18.886], [1.63, 7.884, 17.704], [9.73, 3.861, 16.028], [6.502, 5.478, 14.493], [4.551, 6.329, 20.438], [9.734, -0.205, 18.803], [8.87, 2.777, 14.557], [4.549, 2.331, 22.014], [9.803, 6.293, 22.399], [1.053, 9.054, 20.629], [2.803, 3.48, 22.452], [7.54, 0.031, 16.441], [6.3, 1.038, 22.385], [4.468, 4.736, 16.719], [2.803, 10.169, 20.908], [1.045, 1.083, 20.429], [6.305, 10.169, 20.912], [4.549, 1.078, 20.428], [2.953, 4.562, 14.169], [9.804, 10.173, 20.915], [9.805, 8.736, 22.447], [0.956, 2.753, 15.207], [4.554, 9.052, 20.623], [8.053, 1.082, 20.433], [4.555, 7.585, 22.018], [9.876, 7.623, 15.523], [8.057, 5.868, 18.255], [1.05, 2.331, 22.019], [2.375, 6.276, 13.412], [6.298, 3.48, 22.442], [0.973, 6.078, 18.283], [7.872, 0.926, 18.219], [4.564, 1.123, 18.301], [8.056, 7.585, 22.019], [6.287, -0.17, 18.867], [6.301, 4.92, 20.918], [2.802, 4.92, 20.924], [4.646, 6.075, 18.131], [3.673, 2.176, 15.179], [1.054, 7.587, 22.024], [9.801, 1.041, 22.389], [2.732, 7.43, 11.637], [9.694, 5.628, 14.599], [3.083, 2.483, 17.858], [9.803, 4.923, 20.925], [8.056, 6.331, 20.437], [1.028, 9.71, 18.048], [8.045, 4.517, 16.849], [9.653, 6.874, 17.311], [8.054, 3.805, 20.632], [8.057, 9.054, 20.626], [0.722, 5.08, 12.619], [2.803, 6.292, 22.395], [4.312, 7.51, 16.67], [2.799, 1.038, 22.38], [1.052, 3.807, 20.637], [6.306, 6.29, 22.389], [7.827, 1.598, 13.309], [9.507, 2.092, 17.123], [4.548, 3.802, 20.627], [8.051, 2.334, 22.019], [9.8, 3.482, 22.451], [2.794, 3.652, 16.199], [8.044, 7.762, 14.963], [1.049, 6.334, 20.441], [8.15, 3.639, 10.966], [1.518, 2.403, 19.034], [4.652, 8.938, 12.385], [1.357, 7.464, 14.617], [10.29, 0.866, 15.358], [1.072, 4.775, 16.743], [3.236, 9.002, 15.626], [2.837, -0.184, 18.802], [10.202, 9.392, 16.328], [5.809, 9.126, 14.77], [9.016, 1.975, 11.72], [9.039, 0.156, 13.86], [6.248, 3.81, 17.092], [1.41, 3.379, 13.286], [4.248, 2.101, 13.32], [6.278, 2.171, 17.94], [4.089, 7.396, 13.91], [3.657, 10.188, 13.631]]}, "run_times": ["melt and quench of 2 cells with the learned potential PET-MAD, 64 runs (162 atoms): 2,129 to 5,358 s each on 4 vCPUs (AMD EPYC, Intel Xeon).", "r²SCAN relaxation, 128 runs (162 atoms): 332 to 5,263 s each on 16 vCPUs (AMD EPYC, Intel Xeon).", "HSE06 single point, 4 runs (162 atoms): 456 to 1,578 s each on 16 vCPUs (AMD EPYC, Intel Xeon)."]}